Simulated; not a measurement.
{"formula": "ZrRh4Al3", "space_group": "R-3m", "property": "orbital make-up of the electronic states", "method": {"name": "r²SCAN, with Löwdin's projections of the states", "program": "our DFT code", "known_error": "In our tests on 61 crystals, our DFT code and VASP agreed within 0.05 eV on a centre and 1 point on a share nine times in ten, but another choice of orbitals often changes a share by 10 to 60% of itself, and typically moves a centre by 0.1 eV, or by 0.3 for an early metal's d and 0.7 for a metal's p."}, "notes": ["Our DFT code projects the states on free atoms' orbitals, made orthogonal by Löwdin's method, and our own script averages over energy, so counts and shares are approximate.", "A shell's centre is the mean energy of the middle 80% of its filled states, over all its element's atoms, and its marks are the means around their 10% and 90% points. Its count includes its share of the bonds, so a formally empty shell has one too.", "Energies are from the Fermi level, and states are counted down to −12 eV, or −17 for Zr 4d and Al 3p. A shell may have gaps between its marks, so its centre is a mean and needn't be a level. Weight in a distant band can pull a mark far out, and the centre too.", "Densities of states are of both spins, and are converged to about 5%, except beside narrow peaks and in dips. Those at the Fermi level are averaged over about 0.1 eV, so beside a steep edge they take in its tail.", "The rest of the states lies in shells that aren't named, such as most elements' outer s, or in no orbital, as between the atoms. Most metals' empty p shells aren't projected on, so their neighbours' counts and shares take in part of that weight."], "values": {"filled_shells": {"Zr 4d": {"electrons_per_atom": 2.9, "centre_eV": -3.79, "lower_mark_eV": -6.2, "upper_mark_eV": -1.0}, "Rh 4d": {"electrons_per_atom": 8.4, "centre_eV": -3.48, "lower_mark_eV": -5.5, "upper_mark_eV": -1.8}, "Al 3p": {"electrons_per_atom": 2.1, "centre_eV": -4.36, "lower_mark_eV": -7.4, "upper_mark_eV": -1.4}}, "states_at_the_fermi_level_per_eV_per_atom": 0.44, "mean_states_per_eV_per_atom_in_ranges_from_the_fermi_level": {"−1.5 to 0 eV": 0.26, "−0.3 to 0 eV": 0.36, "0 to 0.3 eV": 0.61, "0 to 1.5 eV": 0.53}, "shares_at_the_fermi_level_percent": {"Rh 4d": 58, "Al 3p": 19, "Zr 4d": 14, "the rest": 9}, "states_at_the_fermi_level_per_eV_per_atom_of_its_element": {"Zr 4d": 0.48, "Rh 4d": 0.51, "Al 3p": 0.22}}, "structure": {"cell": {"a": 4.323, "c": 21.383}, "sites": [["Zr", "3a", 0, 0, 0], ["Rh", "6c", 0, 0, 0.1274], ["Rh", "6c", 0, 0, 0.381], ["Al", "3b", 0, 0, 0.5], ["Al", "6c", 0, 0, 0.247]], "relaxed_in": "r²SCAN", "starting_structure": "a calculated one from the Alexandria database"}, "ground_state": {"method": "r²SCAN", "program": "our DFT code", "energy_above_hull_meV_per_atom": 38, "magnetic_order": "none"}, "notes_on_the_results": {"notes": ["Within 1.5 eV of the Fermi level the density of states, per eV and atom and averaged over about 0.1 eV, is highest (0.67) at +0.20 eV. It stays above half of that from −0.18 to +1.43 eV. Within 1.5 eV of the Fermi level it is lowest (0.13) at −0.70 eV."]}, "run_times": {"this_property": ["Our DFT code, r²SCAN single point with density of states (8 atoms, 10×10×10 k-mesh, 18×18×18 k-mesh for the density of states): 19 s on 16 vCPUs (AMD EPYC)."]}}